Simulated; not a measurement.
{"formula": "MgTiSiO5", "space_group": "Cc", "property": "electronic permittivity and Born charges", "method": {"name": "HSE06 perturbation theory, with the ions held, on the structure from r²SCAN", "program": "dft", "known_error": "In our tests of HSE06 on 19 crystals without moments, the electronic permittivity was typically 2% from the measured one, and at worst 35% too low."}, "notes": ["The indices and the reflectance, at normal incidence, hold well below the gap and above the vibrations, and the polarisability is by Clausius and Mossotti's relation. A single permittivity is a mean over directions, and the single index and the reflectance follow from the mean electronic permittivity. The principal indices are listed lowest first, and the birefringence is their spread.", "Tensors have x along a and y in the plane of a and b, and a Born tensor is that of the atom at its site's listed position, with a row for each direction of the field. An element's sites are numbered in the structure's order.", "The structure's stability wasn't tested in HSE06.", "The remaining notes are on the crystal's structure and ground state.", "In a wide-gap oxide of Ti, V, Nb, Ta, Mo or W, the gap in r²SCAN is typically 0 to 15% below the measured edge of absorption, by our tests."], "caution": "The crystal's structure or ground state is in some doubt; see the notes after the results.", "structure": {"cell": {"a": 6.817, "b": 8.139, "c": 7.076, "beta": 115.12}, "sites": [["Mg", "4a", 0, 0.1771, 0], ["Ti", "4a", 0.0668, 0.5108, 0.3018], ["Si", "4a", 0.0835, 0.1583, 0.5641], ["O", "4a", 0.0221, 0.2549, 0.7336], ["O", "4a", 0.0647, 0.4149, 0.0656], ["O", "4a", 0.1728, 0.2883, 0.4447], ["O", "4a", 0.2486, 0.0078, 0.681], ["O", "4a", 0.3795, 0.447, 0.901]], "relaxed_in": "r²SCAN", "starting_structure": "a calculated one from the Alexandria database"}, "values": {"electronic_permittivity": 3.62, "refractive_index": 1.9, "principal_refractive_indices": [1.846, 1.866, 1.992], "birefringence": 0.146, "reflectance_below_the_gap": 0.097, "electronic_polarisability_Å3_per_formula_unit": 9.89, "electronic_permittivity_tensor": [[3.53, 0, -0.15], [0, 3.41, 0], [-0.15, 0, 3.92]], "born_charges_e": [{"site": "Mg", "mean": 2.19, "tensor": [[2.22, 0, 0.08], [0.16, 2.39, -0.1], [0.14, 0.06, 1.98]]}, {"site": "Ti", "mean": 5.64, "tensor": [[5.47, -0.44, -0.87], [0.27, 4.6, 0.09], [-0.47, 1.03, 6.85]]}, {"site": "Si", "mean": 3.6, "tensor": [[3.49, -0.11, 0.64], [-0.01, 3.89, 0.37], [-0.16, -0.06, 3.44]]}, {"site": "O1", "mean": -2.12, "tensor": [[-1.57, 0.18, 0.38], [0.23, -2.85, -0.65], [0.45, -0.66, -1.94]]}, {"site": "O2", "mean": -2.78, "tensor": [[-1.92, 0.15, 1.64], [0.01, -1.7, -0.21], [1.62, -0.5, -4.72]]}, {"site": "O3", "mean": -2.07, "tensor": [[-1.75, -0.29, 0.18], [-0.15, -2.61, 0.78], [0.17, 0.8, -1.85]]}, {"site": "O4", "mean": -2.23, "tensor": [[-2.96, 0.43, -1.05], [0.53, -1.91, 0.27], [-0.79, 0.36, -1.83]]}, {"site": "O5", "mean": -2.24, "tensor": [[-2.97, 0.48, -1.01], [0.58, -1.82, 0.41], [-0.96, 0.37, -1.93]]}]}, "ground_state": {"method": "r²SCAN", "program": "dft", "energy_above_hull_meV_per_atom": 62, "magnetic_order": "none"}, "notes_on_the_results": {"notes": ["The remaining notes are on the crystal's structure and ground state.", "The crystal's relaxation moved far from the starting structure."]}, "run_times": {"this_property": ["HSE06 single point (16 atoms, 16 k-points): 6 s on 16 vCPUs (AMD EPYC).", "HSE06 DFPT permittivity and Born charges with their ground state (16 atoms, 16 k-points, further k-points of its own for the field's response): 1.7 min on 16 vCPUs (Intel Xeon).", "Together these used 29 vCPU-minutes."]}}